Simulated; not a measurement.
{"material": "KSbO₃/SrTi₀.₅Ge₀.₅O₃ on KSbO₃(001)", "family": "junctions of perovskite oxides", "design": {"substrate": "KSbO3", "face": "001", "first": "KSbO3", "second": "SrTi0.5Ge0.5O3"}, "method": "PAW at 520 eV. Each layer is relaxed in r²SCAN as a strained bulk crystal. Its band edges are those of a dielectric-dependent hybrid, which is PBE0 with its share of exact exchange set once to the inverse of the layer's electronic permittivity in r²SCAN. r²SCAN adds the shifts from a finer k-mesh and from spin–orbit coupling. The potentials at the atoms of an r²SCAN superlattice line up the two layers, whose middles are held while the interfaces relax, and the barriers are the mean of its two interfaces'.", "check_against_measurements": {"summary": "The barrier for holes was compared with five measured junctions (Schafranek et al., 2011; Treske et al., 2015; Baniecki et al., 2017; Kim et al., 2019; Hoffmann et al., 2026), which are too few for a verdict. Two of the five are photoemission values that their authors think 0.3 and 0.4 eV too small, and two more junctions were left out since laboratories disagree. Its mean error was 0.58 eV in a value, more than the measured values' mean size of 0.34 eV, and 0.43 eV in a change between two junctions, which beats predicting no change (0.73 eV) only through one of the five. Two barriers calculated as 1.1 eV were measured as 0.16 and 0.30 eV, and one calculated as −0.54 eV as 0.15 eV. HSE06, which hadn't been chosen beforehand, did better on the same five, with 0.37 eV in a value and 0.16 eV in a change. The barrier for electrons did worse than predicting no change, with a mean error of 1.2 eV on six junctions, whose values were derived from valence offsets and gaps, or from tunnelling fits that their authors call underestimates (Kim et al., 2017 and 2019; Cho et al., 2021). Alloys and the gaps are unchecked.", "properties": {"barrier for holes": {"bar": "missed, with too few cases, an error in a change of 0.43 eV, against a bar of 0.35 and 0.73 for predicting no change, and an error in a value of 0.58 eV, against a bar of 0.17", "least_change_taken_as_resolved": "0.75 eV"}}, "failed": {"barrier for electrons": "an error in a change of 0.83 eV, against a bar of 0.13 and 0.27 for predicting no change"}}, "no_result": "A layer has next to no gap in r²SCAN, so it has no permittivity to set the hybrid by.", "run_times": ["r²SCAN relaxation of a strained layer in the DFT code, 4 runs (20 atoms): 31 to 70 s each on 16 vCPUs (AMD EPYC, Intel Xeon).", "r²SCAN bands and permittivity of a strained layer in the DFT code, with no result: 6 s on 16 vCPUs (AMD EPYC).", "r²SCAN bands and permittivity of a strained layer in the DFT code (20 atoms): 126 s on 16 vCPUs (Intel Xeon).", "r²SCAN relaxation of the superlattice (120 atoms): 321 s on 16 vCPUs (Intel Xeon)."]}